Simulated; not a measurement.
{"formula": "Pd8Al2Sn", "space_group": "C2/m", "property": "Mössbauer parameters", "of": {"nucleus": "119Sn"}, "method": {"name": "r²SCAN", "program": "dft", "known_error": "In our tests its isomer shifts missed 27 measured ones by 0.12 mm/s on average, and its splittings were typically a quarter off, and too large for tin(II)."}, "notes": ["The parameters are for atoms at rest. Velocities are for the γ ray of 23.87 keV. The splitting has the sign of eQVzz, for the excited level's tabulated quadrupole moment Q of −132 mb (Stone, IAEA, INDC(NDS)-0833, 2021).", "The isomer shift is against CaSnO₃ or SnO₂, from the density at the nucleus by a straight line that is fitted to the measured shifts of 27 sites. How well it ranks similar crystals hasn't been tested.", "Spin–orbit coupling is left out, which can move the gradients at and beside Sn. In our tests it moved some heavy elements' by next to nothing, and Bi's in Bi₂Se₃ by over half."], "structure": {"cell": {"a": 13.809, "b": 4.075, "c": 6.263, "beta": 108.93}, "sites": [["Pd", "4i", 0.1039, 0, 0.4724], ["Pd", "4i", 0.178, 0, 0.9345], ["Pd", "4i", 0.336, 0, 0.7619], ["Pd", "4i", 0.4611, 0, 0.265], ["Al", "4i", 0.2882, 0, 0.3377], ["Sn", "2a", 0, 0, 0]], "relaxed_in": "r²SCAN", "starting_structure": "a calculated one from the Alexandria database"}, "values": {"sites": {"Sn": {"isomer_shift_mm_per_s": 1.55, "quadrupole_splitting_mm_per_s": 0.9, "Vzz_1e21_V_per_m2": -10.8, "asymmetry": 0.14, "Vzz_axis": "at 21° to its shortest bond (to Pd)"}}}, "ground_state": {"method": "r²SCAN", "program": "dft", "energy_above_hull_meV_per_atom": 34, "magnetic_order": "none"}, "notes_on_the_results": {"notes": ["By Löwdin's projections, Sn's valence shell holds 1.35 s and 2.62 p electrons, of which the p orbital along the axis of Vzz holds 0.92 electrons, and the two across it 0.85 each on average. These counts move charge from anions to cations, so they compare only between sites with like neighbours, and to about 0.03 electron. In our tests an imbalance of under 0.2 electron followed the gradient poorly. In a few test crystals an s electron was worth about +3.6 mm/s of shift, and a p electron −0.4."]}, "run_times": {"this_property": ["r²SCAN single point with electric field gradients, 2 runs (11 atoms): 10 s (560 k-points) and 20 s (1,250 k-points) on 16 vCPUs (AMD EPYC).", "r²SCAN single point (11 atoms, 576 k-points): 20 s on 16 vCPUs (AMD EPYC).", "Together these used 13 vCPU-minutes."]}}